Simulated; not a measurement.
{"formula": "Mg2Zn2Al", "space_group": "P4/mbm", "property": "plasma frequency and Fermi velocity", "method": {"name": "r²SCAN", "program": "The DFT code and BoltzTraP2 26.3.1", "known_error": "In our tests on 28 metals, its plasma frequencies missed the measured ones by 13% in the median and were mostly too high, most of all in the magnets Fe and FeSn, at 1.7 and 2.6 times the measured."}, "notes": ["BoltzTraP2 interpolated the bands from 740 irreducible k-points. The sums over the Fermi surface are at 300 K, without spin–orbit coupling. The plasma frequency is Drude's, unscreened. All electrons are taken to have one mean free path λ, which isn't calculated. Correlations that make electrons heavier are left out."], "values": {"plasma_frequency_eV": 7.62, "rms_fermi_velocity_1e5_m_per_s": 11.3, "resistivity_times_mean_free_path_1e-16_ohm_m2": 10.0, "lowest_plasma_frequency_eV": 7.19, "highest_plasma_frequency_eV": 8.42, "resistivity_times_mean_free_path_along_best_axis_1e-16_ohm_m2": 8.59, "resistivity_times_mean_free_path_along_worst_axis_1e-16_ohm_m2": 10.9}, "structure": {"cell": {"a": 6.615, "c": 4.13}, "sites": [["Mg", "4g", 0.1692, 0.6692, 0], ["Zn", "4h", 0.3675, 0.8675, 0.5], ["Al", "2b", 0, 0, 0.5]], "relaxed_in": "r²SCAN", "starting_structure": "a calculated one from the Alexandria database"}, "ground_state": {"method": "r²SCAN", "program": "dft", "energy_above_hull_meV_per_atom": 62, "magnetic_order": "none"}, "notes_on_the_results": {"notes": ["The plasma frequency is 7.19 eV in the ab plane and 8.42 along c, with a root mean square of 7.62. On their own k-mesh, these sums have 0.32 states per eV and atom at the Fermi level.", "The resistivity times λ is 10.9 × 10⁻¹⁶ Ω m² in the ab plane and 8.59 along c, with a harmonic mean of 10.0."]}, "run_times": {"this_property": ["r²SCAN single point with band energies (10 atoms, 250 k-points, bands at 54 k-points): 14 s on 4 vCPUs (AMD EPYC).", "r²SCAN single point with band energies, 6 runs (10 atoms, 250 k-points): from 7 s (bands at 120 k-points) to 17 s (bands at 740 k-points) on 16 vCPUs (AMD EPYC), summing to 65 s.", "BoltzTraP2, band interpolation and Boltzmann transport, 4 runs (10 atoms): from 14 s (6 bands, 54 irreducible k-points) to 17 s (8 bands, 740 irreducible k-points) on 4 vCPUs (AMD EPYC), summing to 63 s.", "Together these used 22 vCPU-minutes."]}}